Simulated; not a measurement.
{"formula": "NiMnCl4", "space_group": "P2/m", "property": "altermagnetism and spin splitting", "method": {"name": "r²SCAN+U+rVV10 (U = 2.4 eV on Ni and 1.7 eV on Mn)", "program": "dft", "known_error": "Its classing of a given order agreed with a second analysis for all 137 antiferromagnets in our tests, so it is as sure as the calculated order and structure."}, "notes": ["These values belong to the calculated collinear order, which may well not be the real one, and another order would have others.", "The remaining notes are on the crystal's structure and ground state.", "In our tests on five chlorides and bromides, the gap in r²SCAN with a U was up to 1.5 eV too narrow.", "r²SCAN+U+rVV10 can choose the wrong magnetic order, or give one to a crystal that really has none."], "structure": {"cell": {"a": 6.209, "b": 3.567, "c": 5.784, "beta": 89.78}, "sites": [["Ni", "1a", 0, 0, 0], ["Mn", "1e", 0.5, 0.5, 0], ["Cl", "2m", 0.3208, 0, 0.7599], ["Cl", "2n", 0.1539, 0.5, 0.2317]], "relaxed_in": "r²SCAN+U+rVV10 (U = 2.4 eV on Ni and 1.7 eV on Mn)", "starting_structure": "a calculated one from the Alexandria database"}, "values": {"is_altermagnet": false, "largest_spin_moment_within_a_sphere_μB": 4.48}, "ground_state": {"method": "r²SCAN+U+rVV10", "program": "dft", "energy_above_hull_meV_per_atom": 12, "magnetic_order": "antiferromagnetic"}, "notes_on_the_results": {"notes": ["In the calculated order, spins are parallel out to 3.58 Å, and opposed in all of the Mn–Mn pairs at 5.78 Å and in all of the Ni–Ni pairs at 5.78 Å. The real crystal's pattern can be another.", "It isn't an altermagnet, since a translation takes one spin's atoms to the other's, which makes the two spins' bands the same at every k-point. None of the orders that were searched is one."]}}